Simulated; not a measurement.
{"formula": "Zr2TiPt4Sb4", "space_group": "I-42m", "property": "dielectric response", "method": {"name": "r²SCAN perturbation theory, at 0 K", "program": "dft", "known_error": "In our tests against measurements, in r²SCAN, electronic permittivities over 5, in transition metals' compounds, were typically 16% too high (12 crystals), and static ones under 20 in those compounds were 13% off (10, mostly measured at room temperature)."}, "notes": ["In our tests on crystals that have gaps under 1.5 eV and no Pb or Bi, the electronic permittivity was up to 40% off.", "The indices and the reflectance, at normal incidence, hold well below the gap and above the vibrations, and the polarisability is by Clausius and Mossotti's relation. A single permittivity is a mean over directions, and the single index and the reflectance follow from the mean electronic permittivity. The principal indices are listed lowest first, and the birefringence is their spread.", "Tensors have x along a and y in the plane of a and b, and a Born tensor is that of the atom at its site's listed position, with a row for each direction of the field. An element's sites are numbered in the structure's order.", "The listed frequencies are harmonic, at Γ and transverse, with each degenerate set given once. Stability away from Γ wasn't calculated.", "The static permittivity is for a cell that keeps its shape, so it leaves out any part from a piezoelectric strain.", "The values leave out spin–orbit coupling."], "caution": "Some of these results are doubtful; see the notes after them.", "values": {"static_permittivity": 19.7, "electronic_permittivity": 16.6, "ionic_permittivity": 3.02, "refractive_index": 4.08, "principal_refractive_indices": [4.022, 4.109, 4.109], "birefringence": 0.087, "reflectance_below_the_gap": 0.368, "electronic_polarisability_Å3_per_formula_unit": 49.7, "static_permittivity_tensor": [[19.9, 0, 0], [0, 19.9, 0], [0, 0, 19.3]], "electronic_permittivity_tensor": [[16.9, 0, 0], [0, 16.9, 0], [0, 0, 16.2]], "born_charges_e": [{"site": "Zr", "mean": 2.34, "tensor": [[2.28, 0.41, 0], [-0.41, 2.28, 0], [0, 0, 2.46]]}, {"site": "Ti", "mean": 2.68, "tensor": [[2.86, 0, 0], [0, 2.86, 0], [0, 0, 2.33]]}, {"site": "Pt", "mean": -3.25, "tensor": [[-3.26, 0.17, 0.03], [0.17, -3.26, 0.03], [-0.45, -0.45, -3.25]]}, {"site": "Sb1", "mean": 1.29, "tensor": [[1.46, 0, 0], [0, 1.24, 0], [0, 0, 1.18]]}, {"site": "Sb2", "mean": 1.54, "tensor": [[1.46, 0.16, 0], [0.16, 1.46, 0], [0, 0, 1.69]]}], "infrared_active_frequencies_cm-1": [91, 96, 108, 122, 134, 137, 148, 166, 168, 214, 219, 232, 253, 258], "permittivity_that_each_adds": [0.0, 0.0, 0.08, 0.02, 0.02, 0.0, 0.02, 0.57, 1.13, 0.52, 0.3, 0.0, 0.06, 0.28], "other_optical_frequencies_cm-1": [101, 112, 112, 131, 154, 185, 207], "highest_polar_longitudinal_frequency_cm-1": 262}, "structure": {"cell": {"a": 6.315, "c": 12.45}, "sites": [["Zr", "4d", 0, 0.5, 0.25], ["Ti", "2a", 0, 0, 0], ["Pt", "8i", 0.2294, 0.2294, 0.127], ["Sb", "4c", 0, 0.5, 0], ["Sb", "4e", 0, 0, 0.2682]], "relaxed_in": "r²SCAN", "starting_structure": "a calculated one from the Open Quantum Materials Database"}, "ground_state": {"method": "r²SCAN", "program": "dft", "energy_above_hull_meV_per_atom": 4, "magnetic_order": "none"}, "notes_on_the_results": {"notes": ["The k-mesh may be coarse for the vibrations. It wasn't refined further, since a small error in their forces would change the static permittivity by under 4%.", "The least direct gap is only 1.31 eV in r²SCAN, whose gaps are usually too narrow, so the electronic permittivity and the figures that grow with it may be too large. In our tests r²SCAN's ε∞ was 7% above measurement in GaAs, but 29% in Cu₂O, whose band edge has d states.", "Of the 3.02 that the ions add to the mean permittivity, 1.13 comes from the vibration at 168 cm⁻¹ (kinetic energy 60% Sb and 39% Pt), 0.57 from that at 166 cm⁻¹ (54% Sb and 41% Pt) and 0.52 from that at 214 cm⁻¹ (66% Zr, 17% Sb and 13% Pt). The polar vibrations' mean frequency, weighted by what each adds and taken over inverse squares, is 184 cm⁻¹. That leaves out those under 122 cm⁻¹, which together add only 0.09.", "The lowest optical vibration's kinetic energy is 72% Pt and 25% Sb, and the highest one's 81% Ti.", "The remaining notes are on the crystal's structure and ground state.", "Without spin–orbit coupling, a narrow gap in r²SCAN of a compound of Sb, Te, Hg or Tl can be too wide as well as too narrow."]}, "run_times": {"this_property": ["r²SCAN DFPT Γ-point phonons, permittivity and Born charges with their ground state (11 atoms, 5×5×5 k-mesh, further k-points of its own for the field's response): 70 s on 16 vCPUs (AMD EPYC)."]}}